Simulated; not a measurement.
{"formula": "YFe2", "space_group": "Fd-3m", "property": "relaxed structure and formation energy", "method": {"name": "r²SCAN", "program": "dft", "known_error": "On magnetic metals in our tests, it missed measured formation enthalpies by 0.08 eV per atom and volumes by 2% on average."}, "notes": ["A learned potential took the relaxation's first steps, and DFT finished it. No distortion of lower symmetry was looked for, except any that an order of spins or orbitals brings, so the crystal may be unstable against one.", "The hull is built from a list of measured and predicted phases of these elements, in the same method. Most of those were relaxed by a learned potential and then loosely by DFT, which in a few left the potential's cell as it was.", "In our tests the cohesive energies of 22 transition metals missed by 0.4 eV per atom on average, and a compound carries its elements' errors in proportion.", "The states at the Fermi level are averaged over about 0.1 eV.", "r²SCAN puts the magnetic metals Cr, Fe and Co too low in energy beside many of their compounds, so one that has been made can seem unstable, most of all where that element is among its competing phases. In our tests, the formation energies of CoSb, Co₂P, Zr₂Co, HfCo₂, FeGe, FeSi and Cr₃Si lay about 0.1 to 0.2 eV per atom above measured ones, but those of Pt's alloys with Cr or Fe (CrPt₃, FePt, FePt₃ and Fe₃Pt) lay about as far below.", "r²SCAN can give a metal moments that are too large, or that the real one lacks, and can choose the wrong order."], "caution": "Some of these results are doubtful; see the notes after them.", "structure": {"origin_choice": 2, "cell": {"a": 7.36}, "sites": [["Y", "8a", 0.125, 0.125, 0.125], ["Fe", "16d", 0.5, 0.5, 0.5]], "relaxed_in": "r²SCAN", "before_relaxation": {"source": "a calculated one from the Materials Project", "space_group": "Fd-3m", "origin_choice": 2, "cell": {"a": 7.349}, "sites": [["Y", "8a", 0.125, 0.125, 0.125], ["Fe", "16d", 0.5, 0.5, 0.5]]}}, "values": {"formation_energy_eV_per_atom": 0.042, "energy_above_hull_meV_per_atom": 56, "cohesive_energy_eV_per_atom": 4.44, "band_gap_eV": 0.0, "states_at_fermi_level_per_eV_per_atom": 1.14, "unenhanced_sommerfeld_coefficient_mJ_per_K2_per_mol_of_atoms": 2.68, "density_g_per_cm3": 6.68, "volume_Å3_per_atom": 16.61, "magnetic_order": "ferrimagnetic", "kind_of_order_is_decided_in_this_method": true, "net_moment_μB_per_formula_unit": 3.7, "dimensions_of_bonding": 3, "is_polar": false, "nearest_neighbours_Å": {"Fe–Fe": 2.6, "Y–Fe": 3.05}, "neighbours": {"Y": "12 Fe at 3.05 Å and 4 Y at 3.19 Å", "Fe": "6 Fe at 2.60 Å and 6 Y at 3.05 Å [icosahedron]"}, "lowest_mixture_of_other_formulas": [{"formula": "Y6Fe23", "space_group": "Fm-3m", "share_of_atoms": 0.841, "formation_energy_eV_per_atom": -0.017, "structure_is_from": "the Materials Project"}, {"formula": "Y", "share_of_atoms": 0.159}], "energy_above_that_mixture_meV_per_atom": 56}, "measured": ["The measured magnetic order is ferromagnetic (quoted by Wasilewski et al., arXiv:1908.02649, 2019).", "The measured net moment is 2.9 μB per formula unit, at 4.2 K (quoted by Zhang and Zhang, arXiv:1503.06017, 2015).", "The measured Curie temperature is 545 K (quoted by Haldar et al., arXiv:0810.5017, 2008).", "A real order can be non-collinear, or repeat over a longer distance than any of the few arrangements that are calculated.", "A measured moment includes the orbital part, which a calculation without spin–orbit coupling leaves out.", "Measured: saturation moment per atom 0.97 μB.", "Measured: saturation moment per atom 0.9667 μB (4.2 K, saturation magnetization).", "Measured: saturation moment per atom 1 μB (10 K, saturation magnetisation)."], "notes_on_the_results": {"notes": ["The formation energy is relative to hcp Y (ferromagnetic in r²SCAN, unlike the real metal; the moments lower it by about 40 meV per atom) and ferromagnetic bcc Fe.", "Another structure of this formula, one built by analogy with a form of ScFe₂, in space group P6_3/mmc, lies 5 meV per atom above the crystal, which counts as a tie, and has nearly the same volume.", "The relaxed crystal is itself among the listed phases, one from the Materials Project, and the Materials Project or the COD lists a sample in its space group."]}, "run_times": {"relaxation_and_ground_state": ["r²SCAN single point, 10 runs: from 2 s (6 atoms, 432 k-points, light settings) to 60 s (12 atoms, 256 k-points, spin-polarised, light settings) on 4 vCPUs (AMD EPYC), summing to 2.9 min.", "r²SCAN single point (12 atoms, 500 k-points, spin-polarised): 52 s on 16 vCPUs (Intel Xeon).", "r²SCAN relaxation (6 atoms, 432 k-points, spin-polarised, 4 steps): 19 s on 4 vCPUs (AMD EPYC).", "r²SCAN relaxation, 2 runs (12 atoms, spin-polarised): 73 s (245 k-points, 6 steps) and 79 s (196 k-points, 7 steps) on 16 vCPUs (AMD EPYC).", "r²SCAN single point with band energies (6 atoms, 1,024 k-points, bands at 96 k-points, spin-polarised): 21 s on 4 vCPUs (AMD EPYC).", "Together these used 68 vCPU-minutes."]}}